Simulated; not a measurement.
{"film": "amorphous In–Ga–Zn oxide (In:Ga:Zn = 2:1:2)", "defect": "one added H", "method": "Plane-wave PAW DFT in VASP 6.6.1, with the potentials In_d, Ga_d_GW, Zn, O and H, at 450 eV, in a periodic amorphous cell of about 72 metal atoms, made self-consistent at the one k-point (¼, ¼, ¼). Each run begins with a rough one in PBEsol, which in a charged cell gives a BRMIX warning, as it starts from neutral atoms. Every run is a single point at a structure that r²SCAN relaxed in our DFT code, in a cell that a learned potential had quenched. A defect's structure is a minimum from a search about one site. It needn't be the lowest there, nor its charge the stable one. The cell has one defect for about 100 O, and a uniform background cancels any charge. Its O are matched to the perfect film's by the least movement, which also names any vacant site, and a distance from the defect is from the nearest of that site and its H. r²SCAN and LAK are meta-GGAs, and HSE06 is a screened hybrid. A quadrupole coupling, as NMR sees it, is C_Q = eQV_zz/h, where V_zz is the largest principal value in size of the electric field gradient at the nucleus, with the atoms at rest and no spin. η is that tensor's asymmetry, from 0 to 1, and near 1 the sign of C_Q means little. Q is 2.85783 for ²H, −25.58 for ¹⁷O, 772 for ¹¹⁵In, 107 for ⁷¹Ga and 122 for ⁶⁷Zn, in mb (Pyykkö, Mol. Phys. 116, 1328, 2018), the last good to 8%. The cores are frozen, so their polarisation is left out. The atoms described are any H, any hydroxyl's O, the nearest metal to any H on metal and, where electrons are trapped, the nearby metal or pair of metals whose spheres gain most s electrons in r²SCAN. Beside an H, those must also match the metals that hold the electrons in our DFT code. If that leaves no O or no metal, the most changed one is added, which is that within 4 Å whose 1s level the defect moves most, up or down. In, Ga and Zn count as bonded to O within 2.65, 2.35 and 2.5 Å, and to H within 2.45, 2.2 and 2.25, and H to O within 1.3.", "film's_making": "The film is modelled by 7 cubic, periodic and stoichiometric cells of 161 atoms, with no surface and no hydrogen of their own. A learned potential cooled each from a melt, at 10 K/ps from 1,900 to 700 K, at no pressure. 1 more of this film's cells was dropped for beginning to crystallise. r²SCAN relaxed the cells to zero pressure, though a cube keeps a shear stress of about 1 GPa, and aged them: it put a vacancy (neutral, and +2) or a proton at each O, or a hydride beside each metal atom, relaxed, undid that and relaxed again, and kept any form that was over 0.04 eV lower with no O–O or metal–metal bond. A wider search can still find lower ones. A sputtered or ALD film isn't made so, and its structure may differ.", "known_errors": "Against PySCF's r²SCAN with all electrons in 11 small molecules, the gradients at In, Ga and Zn were on average 10 to 12% too small with the usual potentials, and 2 to 4% with semicore ones, which free the next s and p shells. With either they were about 4% too small at O, and 3% too large at H. In four cells of amorphous InGaZnO₄, semicore potentials raised In's by 10%, Ga's by 9% and Zn's by 4%. No value here is corrected for that. In five defects' cells with the usual potentials, a cutoff of 600 eV or four k-points moved an element's in r²SCAN by under 1% on average. No larger cell was tried, and no second code has repeated a film.", "lab_check": "Against seven measured couplings of Zn, Ga and O in crystalline oxides and hydroxides, r²SCAN's median miss was 20%, which misses our bar of 15%, LAK's 20% and HSE06's 18%. r²SCAN's were 20 to 26% too small at three Ga, 43% at the one Zn, and up to 17% too large at three O. With semicore potentials, which we tried afterwards, its median miss was 18%. We found none at In or H, or in a film.", "series": "Quadrupole couplings: added H atoms in amorphous In–Ga–Zn oxide (In:Ga:Zn = 2:1:2)", "cell": {"name": "cell 3, site 115, from a search of the whole cell", "atoms_with_no_defect": "In28 Ga14 Zn28 O91", "side_Å": 12.62, "film's_density_g/cm³": 6.03}, "charge": "−1", "hydrogen_is": "a hydroxyl", "atoms_within_4_Å_of_the_defect_or_described_below,_by_their_numbers_in_this_cell,_xyz_in_Å": "H 161: 0.00 0.00 0.00; O 120: -0.52 0.85 -0.06; O 121: 0.62 -1.40 -0.33; Zn 59: 2.17 -1.20 0.78; In 17: -1.97 0.61 -1.60; O 105: -2.34 -1.36 -0.89; In 21: 1.19 -1.07 -2.36; In 2: -0.16 2.83 0.34; In 1: -0.79 -2.91 -0.28; O 101: -0.50 -0.04 -3.02; O 144: 1.30 -0.98 2.61; O 79: 2.83 -0.33 -1.29; Zn 66: -0.71 -1.32 2.91; O 76: 0.73 2.29 2.25; Zn 50: 2.09 0.81 2.61; O 133: -0.92 -2.95 1.78; O 115: -1.58 2.88 -1.46; O 148: 2.15 2.98 -0.36; O 156: -1.79 0.20 3.26; Zn 51: -0.98 1.95 3.12; O 139: -3.62 1.34 -0.34; O 116: 0.16 -3.04 -2.42; In 24: 3.03 1.71 -1.81; O 112: -1.93 3.08 1.62; O 85: 3.67 0.19 1.54; Zn 57: 3.34 -3.30 0.38", "about_this_form": ["Unlike most, this form came from a search of the whole cell, and its H lies within 3.5 Å of the site.", "In r²SCAN this form's highest filled level lies over the conduction edge or within 0.3 eV of it, so in a larger cell the band may take its electrons.", "Its H is bonded as at charge +1, and metals nearby trap the two further electrons. Except in Ga-rich films with no In, such forms nearly always lie over their site's form at +1 in HSE06, even with the Fermi level at the conduction edge."], "nuclei": [{"nucleus": "²H of atom 161", "is": "a hydroxyl's H", "neighbours_(and_how_many_O_each_metal_has)": "nearest O at 0.999 and 1.57 Å; its O has In at 2.06 Å (6 O), In at 2.12 Å (6 O)", "C_Q_MHz": {"r²SCAN": 0.194, "LAK": 0.19, "HSE06": 0.193}, "η": {"r²SCAN": 0.07, "LAK": 0.07, "HSE06": 0.07}}, {"nucleus": "¹⁷O of atom 120", "is": "a hydroxyl's O", "neighbours_(and_how_many_O_each_metal_has)": "In at 2.06 Å (6 O), In at 2.12 Å (6 O); H at 0.999 Å", "from_the_defect_Å": 1.0, "in_the_perfect_film": "Zn at 1.95 Å (4 O), In at 2.09 Å (6 O), In at 2.20 Å (6 O)", "moved_from_there_Å": 0.56, "in_the_perfect_film_in_r²SCAN": {"C_Q_MHz": 4.9, "η": 0.47}, "C_Q_MHz": {"r²SCAN": 5.4, "LAK": 5.09, "HSE06": 5.64}, "η": {"r²SCAN": 0.86, "LAK": 0.98, "HSE06": 0.81}}, {"nucleus": "⁶⁷Zn of atom 57", "is": "a metal with a share of the trapped electrons", "neighbours": "O at 1.94, 2.04 and 2.06 Å; nearest metal Zn at 2.44 Å", "from_the_defect_Å": 4.71, "in_the_perfect_film": "O at 1.95, 2.00, 2.00 and 2.02 Å; nearest metal In at 3.08 Å", "moved_from_there_Å": 0.34, "s_electrons_gained_in_r²SCAN": 0.11, "in_the_perfect_film_in_r²SCAN": {"C_Q_MHz": -13.8, "η": 0.98}, "C_Q_MHz": {"r²SCAN": -16.0, "LAK": -16.4, "HSE06": -16.5}, "η": {"r²SCAN": 0.62, "LAK": 0.69, "HSE06": 0.71}}, {"nucleus": "⁶⁷Zn of atom 59", "is": "a metal with a share of the trapped electrons", "neighbours": "O at 1.91, 2.03, 2.18 and 2.34 Å; nearest metal Zn at 2.44 Å", "from_the_defect_Å": 2.59, "in_the_perfect_film": "O at 1.95, 1.96, 2.00 and 2.20 Å; nearest metal Zn at 2.64 Å", "moved_from_there_Å": 1.09, "s_electrons_gained_in_r²SCAN": 0.06, "in_the_perfect_film_in_r²SCAN": {"C_Q_MHz": 27.6, "η": 0.28}, "C_Q_MHz": {"r²SCAN": 21.1, "LAK": 20.2, "HSE06": 20.1}, "η": {"r²SCAN": 0.87, "LAK": 0.91, "HSE06": 0.96}}], "other_atoms_within_4_Å": {"columns": "the atom (and its neighbours), its distance from the defect in Å, C_Q in MHz in the perfect film in r²SCAN, the same here in r²SCAN, LAK and HSE06, and η here in r²SCAN", "rows": ["O 121 (In2Zn, was In2Zn2) 1.57 -3.80 2.37 2.21 2.74 0.44", "In 17 (6 O) 2.61 -85 -91 -90 -96 0.60", "O 105 (In2Ga) 2.85 5.73 4.59 4.30 4.80 0.46", "In 21 (5 O) 2.85 -219 187 186 197 0.42", "In 2 (6 O) 2.86 158 -189 -187 -199 0.72", "In 1 (6 O) 3.03 120 206 204 218 0.63", "O 101 (In3) 3.06 5.69 5.50 5.04 5.80 0.18", "O 144 (InZn3) 3.07 -3.55 -2.92 -2.77 -3.14 0.66", "O 79 (In3Zn) 3.13 -2.14 2.67 2.47 2.86 0.62", "Zn 66 (4 O) 3.27 -23.8 -21.9 -21.9 -22.8 0.49", "O 76 (InZn3) 3.30 1.09 1.49 1.41 1.56 0.18", "Zn 50 (4 O) 3.45 26.4 22.6 23.0 23.1 0.71", "O 133 (In2Zn) 3.57 4.57 4.41 3.97 4.73 0.45", "O 115 (In3Ga) 3.60 2.11 1.97 1.86 2.07 0.57", "O 148 (In2GaZn) 3.69 1.10 1.20 1.21 1.17 0.41", "O 156 (Zn3) 3.73 2.92 3.27 2.94 3.44 0.18", "Zn 51 (4 O) 3.81 -22.7 -23.2 -23.5 -24.4 0.77", "O 139 (In3Zn) 3.87 2.88 3.78 3.50 4.00 0.06", "O 116 (In3Ga) 3.89 -2.33 -3.21 -3.11 -3.29 0.30", "In 24 (5 O) 3.93 205 195 191 206 0.47", "O 112 (In3Zn) 3.98 3.32 3.46 3.25 3.63 0.42", "O 85 (Zn4, was Zn3) 3.98 3.65 3.44 3.23 3.51 0.81"]}, "run_times": ["r²SCAN ground state, with core levels and field gradients, in VASP, 2 runs (161 to 162 atoms): 564 to 693 s each on 16 vCPUs (AMD EPYC, Intel Xeon).", "LAK ground state, with core levels and field gradients, in VASP (162 atoms): 721 s on 16 vCPUs (AMD EPYC).", "HSE06 ground state, with core levels and field gradients, in VASP (162 atoms): 2,962 s on 16 vCPUs (AMD EPYC)."]}